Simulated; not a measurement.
{"formula": "SrPtGe2", "space_group": "R-3m", "property": "plasma frequency and Fermi velocity", "method": {"name": "r²SCAN", "program": "The DFT code and BoltzTraP2 26.3.1", "known_error": "In our tests on 28 metals, its plasma frequencies missed the measured ones by 13% in the median and were mostly too high, most of all in the magnets Fe and FeSn, at 1.7 and 2.6 times the measured."}, "notes": ["BoltzTraP2 interpolated the bands from 264 irreducible k-points. The sums over the Fermi surface are at 300 K, without spin–orbit coupling. The plasma frequency is Drude's, unscreened. All electrons are taken to have one mean free path λ, which isn't calculated. Correlations that make electrons heavier are left out."], "structure": {"cell": {"a": 4.231, "c": 16.907}, "sites": [["Sr", "3a", 0, 0, 0], ["Pt", "3b", 0, 0, 0.5], ["Ge", "6c", 0, 0, 0.2144]], "relaxed_in": "r²SCAN", "starting_structure": "a calculated one from the Alexandria database"}, "values": {"plasma_frequency_eV": 4.67, "rms_fermi_velocity_1e5_m_per_s": 7.76, "resistivity_times_mean_free_path_1e-16_ohm_m2": 18.0, "lowest_plasma_frequency_eV": 3.5, "highest_plasma_frequency_eV": 5.16, "resistivity_times_mean_free_path_along_best_axis_1e-16_ohm_m2": 14.8, "resistivity_times_mean_free_path_along_worst_axis_1e-16_ohm_m2": 31.9}, "ground_state": {"method": "r²SCAN", "program": "dft", "energy_above_hull_meV_per_atom": 45, "magnetic_order": "none"}, "notes_on_the_results": {"notes": ["The plasma frequency is 5.16 eV in the ab plane and 3.50 along c, with a root mean square of 4.67. On their own k-mesh, these sums have 0.30 states per eV and atom at the Fermi level.", "The resistivity times λ is 14.8 × 10⁻¹⁶ Ω m² in the ab plane and 31.9 along c, with a harmonic mean of 18.0.", "The remaining notes are on the crystal's structure and ground state.", "The crystal lies 45 meV per atom above another structure of this formula, one built by analogy with a form of SrNiGe₂, in space group Cmcm."]}, "run_times": {"this_property": ["r²SCAN single point with band energies, 3 runs (4 atoms, 675 k-points): from 13 s (bands at 264 k-points) to 19 s (bands at 320 k-points) on 4 vCPUs (Intel Xeon), summing to 47 s.", "BoltzTraP2, band interpolation and Boltzmann transport, 2 runs (4 atoms, 4 bands): 13 s (264 irreducible k-points) and 14 s (111 irreducible k-points) on 4 vCPUs (Intel Xeon).", "Together these used 4.9 vCPU-minutes."]}}